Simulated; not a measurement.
{"material": "amorphous SiO₂/largely crystalline HfO₂ with an oxide layer of 75% B and 25% Tm", "family": "dipole layers between amorphous silica and largely crystalline hafnia", "design": {"dopant": "Tm", "codopant": "B", "share": 75}, "added_cations_1e14_per_cm2": {"B": 5.44, "Tm": 1.81}, "method": "Learned potentials made this structure. NEP89 quenched the two films, and PET-MAD relaxed them, and then, with every mass set to 25 u, melted the middle of the stack at 5000 K, held it at 3200 K for 4.5 ps, cooled it to 1400 K in 9 ps and then to 100 K, and relaxed it. r²SCAN in our DFT code at 500 eV (PAW, Γ point, dipole correction) then relaxed it for up to 12 steps, towards 0.12 eV/Å. Atoms tagged 0 stayed where the potentials put them, and those tagged 2 moved as one body. The undoped stacks' and crystalline oxides' values were calculated beforehand in our DFT code, with the same PAW files. A threshold shift is the vacuum step of a blank, which is the same stack with a layer of HfO₂, less this stack's. The learned potential is poor for open 4f shells, so it melted Lu in place of Tm, and only the DFT relaxation tells the two apart. There Tm is trivalent, with its 4f electrons held in the core, so their levels are left out of the gap.", "check_against_measurements": "This method missed its check: for six elements, differences between mean shifts were 0.32 V off, where 0.25 was allowed and predicting no change gives 0.44. That supports a large change's direction, and not its size. The other quantities are unchecked. No measured shift was compared for B. No measured shift was compared for Tm.", "limits": "There is no silicon channel, gate metal or fixed charge, and the layer was put at the interface by hand. The potentials have no explicit long-range electrostatics. PET-MAD's energies favour large dipoles more than r²SCAN's do, so it probably exaggerates differences between layers. The slab's free faces can set its gap. The melt's height is fixed by an assumed volume for each oxide, which the added thickness mostly repeats.", "note": "This is one small glass. Its step scatters from glass to glass by 0.6 to 1.2 V, depending on the layer, so only the mean of many is a prediction. A state's shares are as our DFT code divides it among the atoms, and another division would give other shares.", "caution": "Some of these results are doubtful; see the notes after them.", "zero_of_the_shifts": "The blank only adds HfO₂ to HfO₂, which should shift nothing, yet its vacuum step lies 0.26 ± 0.05 V from that of the stack with no layer, for an unknown cause. So the zero of these shifts is unsure by about that much, and those from the blank were mostly more negative than the measured ones. This layer's mean shift is negative from the blank and positive from the stack with no layer, so the calculation doesn't show which way it moves a threshold.", "threshold_shift_of_all_cells_V": {"mean": -0.228, "standard_error": 0.086, "cells": 127, "mean_from_the_stack_with_no_layer": 0.036}, "r2SCAN": {"vacuum_step_hafnia_less_silica_eV": -2.189, "slab_gap_eV": 3.858, "highest_filled_state_shares": {"O": 0.95, "Si": 0.04, "Hf": 0.0, "B": 0.0, "Tm": 0.01}, "lowest_empty_state_shares": {"O": 0.4, "Si": 0.0, "Hf": 0.6, "B": 0.0, "Tm": 0.0}, "threshold_shift_V": 1.044, "largest_force_left_eV_per_angstrom": 0.105, "dopants": {"B": {"effective_coordination_number": 2.92, "oxygen_bond_angstrom": 1.37, "share_of_its_oxygens_on_Si": 0.27, "share_of_its_oxygens_on_Hf": 0.53}, "Tm": {"effective_coordination_number": 4.95, "oxygen_bond_angstrom": 2.197, "share_of_its_oxygens_on_Si": 0.18, "share_of_its_oxygens_on_Hf": 0.73}}, "Si_O_Si_bridges": 45, "oxygens_on_one_Si": 6, "O_O_bonds": 0}, "structure_from_the_learned_potentials": {"cell_angstrom": [10.5, 10.5, 29.0], "elements": "O O O O O O O O O Si O O Si Si O Si Si Si O O O O O O O Si O O O O O Si O O O O O O O O O O Si Si Si O Si O O O Si O O O Si Si O O Si Si Si O Si O Si Si O O Si O Si Si O Hf O O Hf Hf Hf O O Hf Hf O O O O Hf O O O O Hf Hf Hf Hf Hf O O O O Hf Hf O O O Hf O Hf O O O Hf Hf O O Hf O O Hf O Hf O O O Hf Hf O O O O O O Hf O O O O O O O O O O O O B O O Tm O O O O B B O B Tm O O O B B", "tags": "01101110110101000101001000100111001000011100110111111101000100000100111121112212122111121122111111222112222212221121222222121221111122122212111111111111111111111111", "positions_angstrom": [[2.528, 2.356, 7.953], [2.61, 8.014, 11.315], [9.428, 0.073, 11.001], [9.384, 2.866, 5.68], [0.203, 0.183, 16.146], [0.299, 3.8, 11.996], [8.682, 5.679, 17.738], [5.701, 1.542, 8.338], [4.592, 1.801, 10.721], [2.4, 8.545, 9.771], [9.777, 0.232, 5.95], [9.665, 6.234, 12.452], [1.121, 2.605, 8.727], [9.887, 0.057, 12.606], [4.651, 5.591, 5.41], [5.046, 5.304, 8.564], [5.757, 1.38, 6.725], [10.01, 9.509, 9.906], [10.267, 6.33, 7.765], [6.67, 2.391, 18.931], [6.161, 8.542, 8.068], [0.676, 4.146, 8.57], [3.354, 10.393, 11.988], [8.3, 8.687, 6.398], [2.06, 7.514, 8.551], [2.782, 2.344, 6.334], [2.675, 2.55, 12.31], [6.246, 7.569, 5.625], [6.214, 5.723, 7.532], [9.508, 8.049, 10.477], [1.145, 9.575, 9.831], [9.557, 4.807, 11.635], [2.756, 3.814, 5.646], [6.211, 10.37, 6.251], [4.746, 1.504, 13.453], [10.495, 1.789, 7.885], [9.468, 9.701, 8.404], [2.093, 6.323, 6.241], [4.251, 1.66, 6.112], [3.876, 9.094, 9.334], [1.17, 2.098, 10.225], [6.216, 8.732, 10.552], [6.706, 8.83, 6.571], [8.045, 3.649, 6.266], [3.383, 8.848, 12.499], [6.551, 10.282, 12.678], [3.29, 5.213, 6.229], [7.668, 7.902, 12.531], [0.654, 1.085, 12.581], [4.881, 6.648, 9.477], [3.854, 1.434, 12.117], [5.42, 3.997, 9.422], [9.009, 0.613, 13.791], [8.201, 4.049, 12.0], [1.117, 7.121, 7.28], [6.304, 1.056, 13.664], [1.428, 1.684, 5.685], [7.371, 4.934, 5.438], [9.78, 4.975, 8.532], [1.145, 2.41, 11.808], [6.162, 5.963, 5.927], [6.855, 2.518, 6.29], [9.676, 9.382, 6.833], [8.59, 4.231, 7.706], [10.389, 1.69, 6.254], [5.266, 8.238, 9.353], [3.717, 4.89, 7.759], [0.492, 8.458, 6.588], [6.342, 8.785, 12.155], [9.411, 5.212, 10.071], [5.702, 2.424, 9.73], [9.24, 7.772, 12.062], [3.5, 9.053, 23.59], [1.57, 6.298, 15.666], [1.168, 3.44, 19.092], [2.043, 5.954, 13.691], [1.751, 2.653, 23.16], [1.751, 7.902, 23.157], [0.031, 4.282, 17.747], [7.002, 6.612, 23.526], [1.628, 5.72, 17.658], [3.5, 5.238, 22.059], [5.251, 7.901, 23.158], [1.873, 0.88, 17.661], [7.25, 5.374, 14.85], [3.801, 2.527, 19.299], [7.071, 5.324, 19.941], [0.004, 10.488, 22.059], [1.334, 8.561, 18.347], [3.424, 5.497, 19.98], [10.498, 3.803, 23.583], [5.25, 9.368, 21.77], [1.962, 1.769, 19.521], [5.154, 1.175, 19.451], [5.162, 6.37, 19.345], [10.136, 9.08, 17.235], [7.155, 4.119, 18.121], [8.187, 8.452, 16.578], [0.002, 6.614, 23.526], [3.502, 1.363, 23.532], [1.751, 4.117, 21.768], [7.139, 9.381, 18.087], [3.189, 9.47, 17.835], [8.753, 9.372, 21.766], [1.753, 1.39, 21.578], [8.754, 6.643, 21.572], [8.751, 2.651, 23.153], [0.002, 9.055, 23.584], [8.727, 1.421, 19.435], [6.998, 3.802, 23.579], [5.248, 1.389, 21.572], [7.002, 1.362, 23.523], [8.626, 6.763, 19.495], [1.916, 6.732, 19.34], [5.251, 6.64, 21.574], [7.11, 0.072, 19.915], [5.249, 2.652, 23.153], [8.75, 4.12, 21.765], [8.756, 1.392, 21.57], [0.0, 5.237, 22.058], [1.753, 6.639, 21.574], [7.001, 10.485, 22.057], [0.025, 0.668, 19.862], [3.501, 3.804, 23.585], [6.702, 7.734, 19.105], [7.0, 5.237, 22.058], [3.501, 10.486, 22.063], [10.49, 5.893, 19.785], [5.247, 10.169, 17.989], [6.715, 0.856, 15.185], [3.752, 7.756, 18.835], [3.37, 0.013, 19.826], [1.754, 9.366, 21.766], [8.752, 7.904, 23.154], [9.132, 8.589, 18.968], [3.501, 6.612, 23.53], [0.001, 1.362, 23.529], [5.248, 4.118, 21.763], [9.02, 3.283, 18.761], [7.001, 9.053, 23.583], [5.562, 5.242, 17.816], [10.445, 5.087, 15.8], [4.903, 8.266, 12.722], [0.143, 7.716, 15.865], [8.564, 0.385, 17.665], [4.298, 4.778, 13.382], [6.855, 4.21, 15.333], [5.552, 3.732, 15.262], [0.219, 2.441, 16.7], [8.675, 1.436, 15.642], [3.26, 4.67, 15.278], [7.095, 2.451, 10.586], [2.938, 7.819, 16.155], [7.678, 3.445, 16.208], [3.032, 8.895, 15.274], [3.077, 5.18, 13.9], [2.689, 8.731, 13.954], [7.447, 2.921, 11.84], [8.77, 6.5, 15.686], [3.361, 10.04, 15.898], [10.104, 8.918, 12.856], [7.099, 2.337, 13.008], [4.51, 4.318, 14.689], [0.824, 1.221, 16.806]]}, "structure_after_r2SCAN": {"cell_angstrom": [10.5, 10.5, 29.0], "elements": "O O O O O O O O O Si O O Si Si O Si Si Si O O O O O O O Si O O O O O Si O O O O O O O O O O Si Si Si O Si O O O Si O O O Si Si O O Si Si Si O Si O Si Si O O Si O Si Si O Hf O O Hf Hf Hf O O Hf Hf O O O O Hf O O O O Hf Hf Hf Hf Hf O O O O Hf Hf O O O Hf O Hf O O O Hf Hf O O Hf O O Hf O Hf O O O Hf Hf O O O O O O Hf O O O O O O O O O O O O B O O Tm O O O O B B O B Tm O O O B B", "tags": "01101110110101000101001000100111001000011100110111111101000100000100111121112212122111121122111111222112222212221121222222121221111122122212111111111111111111111111", "positions_angstrom": [[2.528, 2.356, 7.953], [2.635, 7.966, 11.239], [9.405, 0.066, 10.95], [9.384, 2.866, 5.68], [0.05, 0.122, 15.901], [0.225, 3.795, 11.999], [8.508, 5.621, 17.455], [5.701, 1.542, 8.338], [4.5, 1.82, 10.676], [2.406, 8.556, 9.733], [9.777, 0.232, 5.95], [9.547, 6.228, 12.47], [1.121, 2.605, 8.727], [9.834, 0.038, 12.546], [4.651, 5.591, 5.41], [5.046, 5.304, 8.564], [5.757, 1.38, 6.725], [10.006, 9.486, 9.891], [10.267, 6.33, 7.765], [6.499, 2.338, 18.678], [6.161, 8.542, 8.068], [0.676, 4.146, 8.57], [3.27, 10.382, 11.916], [8.3, 8.687, 6.398], [2.06, 7.514, 8.551], [2.782, 2.344, 6.334], [2.594, 2.538, 12.294], [6.246, 7.569, 5.625], [6.214, 5.723, 7.532], [9.473, 8.033, 10.465], [1.138, 9.567, 9.833], [9.488, 4.797, 11.626], [2.756, 3.814, 5.646], [6.211, 10.37, 6.251], [4.635, 1.482, 13.407], [10.495, 1.789, 7.885], [9.468, 9.701, 8.404], [2.093, 6.323, 6.241], [4.251, 1.66, 6.112], [3.875, 9.119, 9.291], [1.119, 2.086, 10.224], [6.188, 8.685, 10.548], [6.706, 8.83, 6.571], [8.045, 3.649, 6.266], [3.333, 8.839, 12.426], [6.45, 10.331, 12.565], [3.29, 5.213, 6.229], [7.631, 7.954, 12.562], [0.566, 1.101, 12.597], [4.852, 6.649, 9.463], [3.764, 1.426, 12.06], [5.426, 4.0, 9.425], [8.837, 0.562, 13.637], [8.143, 4.024, 11.991], [1.117, 7.121, 7.28], [6.183, 1.038, 13.618], [1.428, 1.684, 5.685], [7.371, 4.934, 5.438], [9.78, 4.975, 8.532], [1.068, 2.41, 11.801], [6.162, 5.963, 5.927], [6.855, 2.518, 6.29], [9.676, 9.382, 6.833], [8.59, 4.231, 7.706], [10.389, 1.69, 6.254], [5.247, 8.231, 9.331], [3.717, 4.89, 7.759], [0.492, 8.458, 6.588], [6.288, 8.803, 12.14], [9.379, 5.21, 10.068], [5.66, 2.419, 9.726], [9.188, 7.781, 12.044], [3.316, 8.981, 23.316], [1.407, 6.258, 15.411], [0.975, 3.383, 18.832], [1.902, 5.934, 13.426], [1.568, 2.58, 22.886], [1.568, 7.829, 22.883], [-0.144, 4.228, 17.472], [6.819, 6.54, 23.252], [1.455, 5.65, 17.391], [3.317, 5.165, 21.785], [5.068, 7.828, 22.884], [1.701, 0.812, 17.427], [7.05, 5.319, 14.547], [3.625, 2.449, 19.028], [6.893, 5.246, 19.669], [-0.179, 10.416, 21.785], [1.142, 8.488, 18.128], [3.247, 5.418, 19.711], [10.315, 3.731, 23.309], [5.066, 9.296, 21.496], [1.787, 1.727, 19.257], [4.989, 1.11, 19.178], [4.981, 6.306, 19.078], [9.962, 9.016, 16.989], [6.974, 4.066, 17.848], [8.013, 8.376, 16.313], [-0.182, 6.541, 23.252], [3.319, 1.291, 23.258], [1.568, 4.044, 21.494], [6.965, 9.314, 17.8], [3.01, 9.406, 17.634], [8.57, 9.299, 21.492], [1.57, 1.318, 21.304], [8.571, 6.57, 21.298], [8.568, 2.578, 22.878], [-0.182, 8.983, 23.31], [8.551, 1.356, 19.174], [6.815, 3.729, 23.305], [5.064, 1.316, 21.298], [6.819, 1.289, 23.249], [8.439, 6.689, 19.211], [1.735, 6.652, 19.076], [5.068, 6.567, 21.3], [6.934, 0.003, 19.646], [5.066, 2.579, 22.879], [8.567, 4.048, 21.491], [8.573, 1.32, 21.296], [-0.183, 5.164, 21.784], [1.57, 6.566, 21.3], [6.818, 10.413, 21.783], [-0.159, 0.592, 19.604], [3.318, 3.732, 23.311], [6.521, 7.665, 18.815], [6.817, 5.165, 21.783], [3.318, 10.414, 21.789], [10.303, 5.812, 19.513], [5.07, 10.087, 17.756], [6.585, 0.76, 15.13], [3.568, 7.689, 18.619], [3.197, -0.054, 19.584], [1.57, 9.293, 21.492], [8.569, 7.831, 22.88], [8.942, 8.511, 18.708], [3.317, 6.54, 23.255], [-0.182, 1.29, 23.255], [5.065, 4.046, 21.489], [8.843, 3.197, 18.454], [6.818, 8.981, 23.309], [5.39, 5.194, 17.543], [10.288, 5.038, 15.52], [4.854, 8.303, 12.74], [-0.024, 7.658, 15.629], [8.426, 0.303, 17.427], [4.167, 4.769, 13.163], [6.668, 4.166, 15.067], [5.36, 3.703, 15.068], [0.093, 2.39, 16.428], [8.55, 1.444, 15.458], [3.098, 4.68, 15.05], [7.021, 2.399, 10.634], [2.766, 7.764, 15.997], [7.513, 3.43, 15.942], [2.878, 8.837, 15.115], [2.944, 5.183, 13.661], [2.53, 8.655, 13.807], [7.366, 2.908, 11.867], [8.597, 6.455, 15.347], [3.224, 9.988, 15.709], [10.092, 8.912, 12.81], [6.995, 2.367, 13.06], [4.341, 4.307, 14.473], [0.674, 1.155, 16.557]]}, "notes_on_the_results": {"known_limit": "Where our DFT code holds a lanthanide's 4f shell in the core, it uses pslibrary's PAW files with an added f projector. That projector was set by agreement with VASP, so a repeat in VASP isn't wholly independent. "}, "run_times": ["melt and quench of 2 cells with the learned potential PET-MAD, 64 runs (164 atoms): 2,099 to 4,952 s each on 4 vCPUs (AMD EPYC, Intel Xeon).", "r²SCAN relaxation in our DFT code, 128 runs (164 atoms): 104 to 811 s each on 16 vCPUs (AMD EPYC, Intel Xeon).", "HSE06 single point in our DFT code, 4 runs (164 atoms): 453 to 1,046 s each on 16 vCPUs (AMD EPYC, Intel Xeon)."]}